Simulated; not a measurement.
{"formula": "Sr4Sn3O10", "space_group": "I4/mmm", "property": "surface energy and band edges", "of": {"face": "(1 0 0)", "termination": "Sr4Sn3O10, with Sr4Sn3O10 at 2.03 Å beneath it as cut"}, "method": {"name": "r²SCAN on a slab, with HSE06 for the band edges that are marked so", "program": "dft", "known_error": "In our tests on ten faces, ionisation energies were on average 0.4 eV off in HSE06 and 0.8 in r²SCAN, and up to 1.1 and 1.7 too low (MgO), and seven faces' affinities 0.3 and 0.4 eV off on average, and up to 0.9 and 1.2; the surface energy is untested."}, "notes": ["The band edges are the crystal's own, and leave out the face's states in the gap.", "The cut breaks 23.9 Sr–O (2.74 to 2.88 Å) and 5.1 Sn–O (2.03 Å) bonds per nm², for the two new faces together.", "The slab is bare and stoichiometric. A learned potential (PET-OMat) chose its cut and starting positions, from which r²SCAN relaxed it, with its middle held. A reconstruction may have been missed.", "The values leave out spin–orbit coupling.", "The remaining notes are on the crystal's structure and ground state.", "The gap in r²SCAN is typically 20 to 30% too narrow, by our tests."], "values": {"surface_energy_J_per_m2": 1.15, "ionisation_energy_eV": 5.01, "electron_affinity_eV": 2.34, "ionisation_energy_hse06_eV": 5.67, "electron_affinity_hse06_eV": 2.05, "gap_at_face_eV": 1.5, "filled_surface_states_above_valence_top_eV": 0.35, "empty_surface_states_below_conduction_bottom_eV": 0.82, "tensile_surface_stress_averaged_over_directions_N_per_m": 1.6, "outer_atoms_move_out_from_slab_middle_A": {"Sn": -0.04, "O": {"least": -0.25, "greatest": 0.04}, "Sr": -0.25}}, "structure": {"cell": {"a": 4.063, "c": 28.78}, "sites": [["Sr", "4e", 0, 0, 0.2963], ["Sr", "4e", 0, 0, 0.4304], ["Sn", "2a", 0, 0, 0], ["Sn", "4e", 0, 0, 0.1416], ["O", "4c", 0, 0.5, 0], ["O", "4e", 0, 0, 0.0706], ["O", "4e", 0, 0, 0.2126], ["O", "8g", 0, 0.5, 0.14]], "relaxed_in": "r²SCAN", "starting_structure": "a calculated one from the Open Quantum Materials Database", "slab": {"atoms": 153, "thickness_A": 18.3, "surface_cell": {"a": 4.06, "b": 28.78, "gamma": 90.0}}}, "ground_state": {"method": "r²SCAN", "program": "dft", "energy_above_hull_meV_per_atom": 20, "magnetic_order": "none"}, "run_times": {"this_property": ["The learned potential PET-OMat, first guess at the structure, which DFT may not use (17 atoms): 7 s on 4 vCPUs (Intel Xeon).", "The learned potential PET-OMat, screening and relaxations of candidate slabs, 4 runs: from 58 s (at most 128 atoms, 1 face) to 6.2 min (at most 128 atoms, 13 faces) on 16 vCPUs, summing to 12 min.", "r²SCAN relaxation in a fixed cell (17 atoms, 16 k-points, cell with vacuum, 4 steps): 12 s on 4 vCPUs (AMD EPYC).", "r²SCAN relaxation in a fixed cell, 6 runs (cell with vacuum): from 10 s (34 atoms, 16 k-points, 2 steps) to 8.3 min (153 atoms, 18 k-points, 9 steps) on 16 vCPUs (AMD EPYC), summing to 15 min.", "r²SCAN single point, 5 runs: from 5 s (17 atoms, 9 k-points, cell with vacuum) to 17 s (34 atoms, 25 k-points, cell with vacuum) on 4 vCPUs (AMD EPYC), summing to 51 s.", "r²SCAN single point, 7 runs: from 21 s (102 atoms, 3 k-points, cell with vacuum) to 4.5 min (153 atoms, 28 k-points, cell with vacuum) on 16 vCPUs (AMD EPYC), summing to 11 min.", "r²SCAN single point with band energies, 2 runs (cell with vacuum): 16 s (34 atoms, 25 k-points, bands at 23 k-points) and 2.8 min (153 atoms, 5 k-points, bands at 15 k-points) on 16 vCPUs (AMD EPYC).", "r²SCAN single point with band energies, 2 runs (17 atoms, bands at 1 k-point): 6 s (49 k-points) and 6 s (25 k-points) on 4 vCPUs (AMD EPYC).", "HSE06 single point with band energies (17 atoms, 49 k-points, bands at 1 k-point): 21 s on 16 vCPUs (AMD EPYC).", "HSE06 single point (17 atoms, 9 k-points, cell with vacuum): 25 s on 16 vCPUs (AMD EPYC).", "HSE06 single point (102 atoms, 3 k-points, cell with vacuum): 15 min on 32 vCPUs (AMD EPYC).", "HSE06 single point, unfinished (102 atoms, 5 k-points, cell with vacuum): 5.0 h on 32 vCPUs (AMD EPYC).", "Together these used 179 vCPU-hours.", "These runs were for 3 cuts of its faces together."]}}